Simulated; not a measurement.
{"material": "amorphous Al₆₈P₁₄Si₁₁B₇ oxide", "family": "silicate glasses and oxynitrides", "design": {"base": "Al", "second": "Si", "second_percent": 11, "third": "B", "third_percent": 7, "fourth": "P", "fourth_percent": 14, "nitrogen": 0}, "nominal_atomic_percent": {"Al": 25.23, "B": 2.6, "O": 62.89, "P": 5.19, "Si": 4.08}, "method": "One cell of this glass, which learned potentials quenched from the melt and DFT then relaxed. One cell's values scatter about the glass's. Springs kept the hot anions from pairing. So fast a quench leaves more disorder than a real glass has, and the composition may really crystallise or unmix. VASP then calculated the cells in r²SCAN+rVV10 at one k-point, without spin. A cell counts as relaxed if no force is over 0.15 eV/Å. A learned potential proposes how the ions follow a strain or a field, and directions in which it slides are pinned. That can leave one cell's modulus a fifth too high. The moduli are Voigt's averages, an upper bound. Neighbours are counted within 1.32 times the cation's usual distance to its three nearest anions, and their means are over the cations. The mean bond length averages each kind of bond's median. The formation energy is from the elements' crystals and molecules, whose runs had their own cutoff and k-meshes, with no correction. The electrons' responses are plain r²SCAN's. The spectrum is of independent electrons on a finer mesh, with the empty bands raised by HSE06's shift. Tauc's line is fitted where α is 30,000 to 200,000 per cm, and no gap is given where it ends well below the cells' lowest transitions. The index is at 633 nm, from ε∞ in a finite field, with that spectrum's dispersion.", "check_against_measurements": {"summary": "Against measurements on dense films and bulk glasses of oxides and oxynitrides, this method's mean error, and its root-mean-square error in a change, were: density 1% low and 5% (45 cases); Young's modulus 18% low and 21% (29 cases); index 1% high and 3% (34 cases); dielectric constant κ 3% low and 37% (76 cases); Tauc gap 13% low and 23% (31 cases, and 1 with no value). Over amorphous materials of all sorts, they were 1% high and 2% for 50 bond lengths, and 1% high and 13% for 53 coordination numbers. No formation energy or thermal conductivity was compared.", "properties": {"density": {"bar": "met", "least_change_taken_as_resolved": "12%"}, "Young's modulus": {"bar": "missed, with an error in a change of 21% (23% among films), against a bar of 11% and 64% for predicting no change", "least_change_taken_as_resolved": "26%"}, "refractive index": {"bar": "missed, with an error in a change of 4.1% among films, against a bar of 3.5% and 19% for predicting no change", "least_change_taken_as_resolved": "7%"}, "dielectric constant κ": {"bar": "missed, with an error in a change of 37% (45% among films), against a bar of 15% and 90% for predicting no change", "least_change_taken_as_resolved": "57%"}, "Tauc gap": {"bar": "missed, with an error in a change of 23%, against a bar of 9% and 39% for predicting no change", "least_change_taken_as_resolved": "26%"}, "mean bond length": {"bar": "missed, with an error in a change of 2.7% among films, against a bar of 2% and 22% for predicting no change", "least_change_taken_as_resolved": "4%"}, "mean coordination number": {"bar": "missed, with an error in a change of 13% (15% among films), against a bar of 10% and 69% for predicting no change", "least_change_taken_as_resolved": "17%"}}}, "atoms_in_the_cell": {"Al": 26, "B": 3, "O": 64, "P": 5, "Si": 4}, "density_g_per_cm3": 2.939, "youngs_modulus_gpa": 126.179, "mean_coordination": 4.395, "mean_bond_length_angstrom": 1.734, "formation_energy_ev_per_atom": -2.997, "static_dielectric_constant": 7.237, "refractive_index": 1.62, "tauc_gap_ev": 6.293, "bulk_modulus_gpa": 94.66, "shear_modulus_gpa": 49.372, "electronic_dielectric_constant": 2.592, "hse06_gap_between_levels_at_gamma_ev": 5.938, "failures": [], "structure_from_the_learned_potential": {"cubic_cell_side_angstrom": 10.458, "positions_angstrom": {"Al": [[3.736, 5.362, 0.746], [7.85, 2.048, 2.011], [7.358, 5.54, 7.781], [5.644, 7.8, 7.449], [9.758, 6.58, 10.151], [2.79, 1.668, 9.334], [3.462, 7.116, 3.406], [5.012, 5.224, 5.503], [8.696, 8.273, 8.201], [5.037, 1.98, 3.255], [1.757, 9.537, 3.914], [6.434, 2.924, 6.104], [1.637, 8.45, 1.015], [9.503, 2.951, 7.508], [1.078, 5.512, 1.631], [5.755, 5.949, 2.326], [9.183, 9.601, 0.815], [0.54, 1.045, 1.658], [0.152, 0.214, 8.08], [4.695, 8.309, 0.162], [5.623, 3.105, 0.505], [3.265, 9.497, 8.78], [9.493, 9.151, 5.432], [2.715, 4.646, 7.854], [3.508, 2.539, 6.285], [0.785, 6.796, 4.514]], "B": [[5.418, 1.314, 8.385], [5.139, 5.033, 9.048], [3.13, 6.756, 6.274]], "O": [[2.756, 2.827, 8.016], [5.237, 2.788, 4.823], [4.913, 8.526, 8.906], [7.489, 7.285, 7.322], [5.308, 9.316, 6.334], [10.432, 6.262, 5.937], [5.884, 3.958, 9.391], [7.009, 9.284, 2.956], [5.41, 2.121, 7.318], [3.477, 2.366, 2.626], [9.129, 3.097, 9.188], [10.187, 2.61, 4.64], [2.993, 8.983, 7.12], [5.112, 0.224, 3.578], [5.119, 9.594, 1.3], [9.197, 0.413, 9.3], [9.968, 4.964, 0.571], [3.776, 5.155, 9.378], [0.813, 4.488, 7.684], [5.732, 6.044, 8.375], [6.658, 1.293, 9.125], [3.602, 0.773, 6.218], [3.247, 9.348, 4.765], [7.391, 9.563, 8.263], [9.846, 9.219, 7.192], [0.418, 5.85, 3.18], [2.857, 6.187, 2.04], [7.303, 6.721, 2.696], [8.385, 7.988, 4.589], [4.921, 8.142, 3.291], [6.538, 4.687, 6.305], [4.546, 6.853, 6.243], [8.129, 2.389, 6.289], [0.826, 6.975, 0.539], [9.221, 0.983, 1.638], [0.507, 8.574, 4.671], [7.748, 3.468, 0.912], [9.088, 8.403, 2.184], [2.969, 8.712, 10.368], [1.041, 2.771, 2.418], [1.734, 1.651, 0.432], [8.988, 0.224, 4.91], [2.444, 6.363, 7.34], [4.845, 5.761, 3.833], [10.117, 6.689, 8.328], [6.084, 1.919, 1.787], [2.273, 2.688, 5.025], [3.894, 2.555, 0.141], [0.509, 9.802, 0.997], [1.796, 0.153, 8.776], [0.049, 1.632, 7.164], [9.101, 8.224, 9.957], [8.151, 5.542, 9.539], [2.279, 8.472, 2.656], [2.55, 6.785, 4.957], [8.977, 4.757, 7.165], [7.778, 2.27, 3.74], [2.223, 4.289, 0.848], [1.163, 0.648, 3.45], [4.31, 0.644, 8.868], [5.05, 6.778, 0.868], [3.821, 4.325, 6.441], [5.146, 4.477, 1.519], [7.476, 10.083, 0.319]], "P": [[5.447, 9.462, 2.773], [3.857, 9.758, 6.096], [7.663, 0.119, 9.355], [10.307, 5.596, 7.264], [7.973, 8.022, 3.128]], "Si": [[1.179, 2.275, 3.996], [8.724, 4.17, 10.285], [8.82, 1.795, 4.869], [2.622, 2.759, 1.326]]}}, "structure_relaxed_by_dft": {"cubic_cell_side_angstrom": 10.459, "positions_angstrom": {"Al": [[3.73, 5.361, 0.748], [7.844, 2.047, 2.015], [7.363, 5.541, 7.78], [5.645, 7.802, 7.449], [9.772, 6.585, 10.145], [2.783, 1.671, 9.331], [3.461, 7.109, 3.405], [5.015, 5.232, 5.506], [8.696, 8.278, 8.201], [5.03, 1.972, 3.256], [1.754, 9.535, 3.906], [6.437, 2.923, 6.097], [1.642, 8.456, 1.009], [9.506, 2.953, 7.51], [1.077, 5.515, 1.632], [5.756, 5.946, 2.322], [9.184, 9.602, 0.817], [0.535, 1.044, 1.651], [0.154, 0.219, 8.083], [4.7, 8.313, 0.157], [5.619, 3.104, 0.508], [3.267, 9.506, 8.779], [9.492, 9.15, 5.437], [2.713, 4.641, 7.854], [3.527, 2.544, 6.278], [0.782, 6.801, 4.515]], "B": [[5.42, 1.315, 8.386], [5.146, 5.03, 9.049], [3.125, 6.765, 6.279]], "O": [[2.765, 2.825, 8.007], [5.224, 2.776, 4.829], [4.917, 8.53, 8.903], [7.491, 7.291, 7.326], [5.302, 9.313, 6.329], [10.442, 6.251, 5.935], [5.892, 3.952, 9.397], [7.005, 9.272, 2.967], [5.422, 2.13, 7.321], [3.468, 2.342, 2.623], [9.131, 3.099, 9.189], [10.187, 2.599, 4.626], [2.989, 8.985, 7.118], [5.122, 0.223, 3.581], [5.118, 9.581, 1.314], [9.199, 0.421, 9.295], [9.973, 4.969, 0.571], [3.776, 5.149, 9.38], [0.815, 4.483, 7.68], [5.737, 6.047, 8.379], [6.658, 1.289, 9.134], [3.622, 0.778, 6.235], [3.237, 9.379, 4.766], [7.396, 9.573, 8.26], [9.852, 9.222, 7.198], [0.406, 5.863, 3.176], [2.853, 6.171, 2.05], [7.299, 6.727, 2.691], [8.39, 7.981, 4.587], [4.908, 8.148, 3.316], [6.535, 4.687, 6.312], [4.545, 6.855, 6.25], [8.132, 2.396, 6.295], [0.842, 6.976, 0.529], [9.215, 0.981, 1.641], [0.506, 8.578, 4.675], [7.751, 3.465, 0.917], [9.086, 8.405, 2.184], [2.976, 8.722, 10.368], [1.046, 2.775, 2.412], [1.724, 1.652, 0.422], [8.969, 0.217, 4.922], [2.438, 6.36, 7.34], [4.854, 5.761, 3.837], [10.123, 6.689, 8.324], [6.078, 1.921, 1.789], [2.275, 2.684, 5.031], [3.891, 2.553, 0.138], [0.508, 9.801, 0.994], [1.796, 0.155, 8.776], [0.049, 1.631, 7.158], [9.103, 8.224, 9.956], [8.158, 5.546, 9.536], [2.282, 8.468, 2.653], [2.548, 6.798, 4.957], [8.982, 4.759, 7.165], [7.769, 2.265, 3.746], [2.216, 4.29, 0.837], [1.163, 0.645, 3.44], [4.309, 0.646, 8.87], [5.044, 6.783, 0.873], [3.824, 4.333, 6.437], [5.143, 4.476, 1.519], [7.482, 10.08, 0.315]], "P": [[5.446, 9.455, 2.786], [3.855, 9.766, 6.097], [7.668, 0.122, 9.354], [10.315, 5.596, 7.261], [7.975, 8.02, 3.128]], "Si": [[1.187, 2.27, 3.991], [8.726, 4.172, 10.291], [8.817, 1.792, 4.876], [2.616, 2.758, 1.323]]}}, "run_times": ["melt and quench on the learned potential PET-MAD-S 1.6 (with VASP's single points, to correct its pressure), 6 runs (97 to 103 atoms): 6,734 to 9,221 s each on 4 vCPUs (AMD EPYC).", "r²SCAN+rVV10 relaxation in VASP, 6 runs (97 to 103 atoms): 268 to 539 s each on 16 vCPUs (AMD EPYC).", "r²SCAN response to a field in VASP, 4 runs (97 to 103 atoms): 536 to 1,740 s each on 16 vCPUs (AMD EPYC, Intel Xeon).", "r²SCAN+rVV10 force constants in VASP, 4 runs (97 to 103 atoms): 376 to 619 s each on 16 vCPUs (AMD EPYC, Intel Xeon).", "r²SCAN+rVV10 elastic constants in VASP, 6 runs (97 to 103 atoms): 631 to 870 s each on 16 vCPUs (AMD EPYC, Intel Xeon).", "HSE06 levels in VASP, 4 runs (97 to 103 atoms): 114 to 129 s each on 16 vCPUs (AMD EPYC, Intel Xeon).", "r²SCAN optical spectrum in VASP, 4 runs (97 to 103 atoms): 539 to 1,011 s each on 16 vCPUs (AMD EPYC)."]}